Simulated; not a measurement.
{"formula": "Na2Sm2Ti3O10", "space_group": "I4/mmm", "property": "electronic permittivity and Born charges", "method": {"name": "HSE06 perturbation theory, with the ions held, on the structure from r²SCAN", "program": "our DFT code", "known_error": "In our tests of HSE06 on 19 crystals without moments, the electronic permittivity was typically 2% from the measured one, and at worst 35% too low, but no tested crystal had 4f in the core."}, "notes": ["The indices and the reflectance, at normal incidence, hold well below the gap and above the vibrations, and the polarisability is by Clausius and Mossotti's relation. A single permittivity is a mean over directions, and the single index and the reflectance follow from the mean electronic permittivity. The principal indices are listed lowest first, and the birefringence is their spread.", "Tensors have x along a and y in the plane of a and b, and a Born tensor is that of the atom at its site's listed position, with a row for each direction of the field. An element's sites are numbered in the structure's order.", "The remaining notes are on the crystal's structure and ground state.", "Sm is calculated as trivalent, with its 4f electrons held in the core, so their moment and levels are left out. Its PAW file is pslibrary's, regenerated with an added f projector that was set by agreement with VASP.", "Sm's empty 4f level may really lie below the conduction band, and narrow the gap.", "The gap in r²SCAN is usually too narrow, unless a real 4f level lies inside it."], "caution": "Some of these results are doubtful; see the notes after them.", "structure": {"cell": {"a": 3.802, "c": 28.394}, "sites": [["Na", "4e", 0, 0, 0.288], ["Sm", "4e", 0, 0, 0.4247], ["Ti", "2a", 0, 0, 0], ["Ti", "4e", 0, 0, 0.1464], ["O", "4c", 0, 0.5, 0], ["O", "4e", 0, 0, 0.0674], ["O", "4e", 0, 0, 0.2079], ["O", "8g", 0, 0.5, 0.131]], "relaxed_in": "r²SCAN", "starting_structure": "a calculated one from the Materials Project"}, "values": {"electronic_permittivity": 4.26, "refractive_index": 2.06, "principal_refractive_indices": [1.988, 2.101, 2.101], "birefringence": 0.113, "reflectance_below_the_gap": 0.121, "electronic_polarisability_Å3_per_formula_unit": 25.5, "electronic_permittivity_tensor": [[4.41, 0, 0], [0, 4.41, 0], [0, 0, 3.95]], "born_charges_e": [{"site": "Na", "mean": 1.27, "tensor": [[1.1, 0, 0], [0, 1.1, 0], [0, 0, 1.61]]}, {"site": "Sm", "mean": 3.87, "tensor": [[4.25, 0, 0], [0, 4.25, 0], [0, 0, 3.12]]}, {"site": "Ti1", "mean": 5.9, "tensor": [[6.55, 0, 0], [0, 6.55, 0], [0, 0, 4.6]]}, {"site": "Ti2", "mean": 5.02, "tensor": [[5.23, 0, 0], [0, 5.23, 0], [0, 0, 4.61]]}, {"site": "O1", "mean": -2.98, "tensor": [[-2.06, 0, 0], [0, -5.36, 0], [0, 0, -1.53]]}, {"site": "O2", "mean": -2.67, "tensor": [[-2.4, 0, 0], [0, -2.4, 0], [0, 0, -3.21]]}, {"site": "O3", "mean": -2.11, "tensor": [[-1.24, 0, 0], [0, -1.24, 0], [0, 0, -3.86]]}, {"site": "O4", "mean": -2.68, "tensor": [[-2.15, 0, 0], [0, -4.36, 0], [0, 0, -1.53]]}]}, "ground_state": {"method": "r²SCAN", "program": "our DFT code", "energy_above_hull_meV_per_atom": 46, "magnetic_order_without_4f_moments": "none"}, "notes_on_the_results": {"notes": ["The field's k-mesh was a little too coarse. So HSE06's response is corrected by two thirds of the change that r²SCAN shows from that mesh to a converged one, since HSE06's electronic permittivity changed by about that share in our tests. Uncorrected, the mean electronic permittivity is 4.24.", "The structure's stability wasn't tested in HSE06. In r²SCAN a vibration at Γ is imaginary, at 96i cm⁻¹."]}, "run_times": {"this_property": ["Our DFT code, HSE06 single point (17 atoms, 25 k-points): 27 s on 16 vCPUs (AMD EPYC).", "Our DFT code, HSE06 DFPT permittivity and Born charges with their ground state (17 atoms, 25 k-points): 5.5 min on 16 vCPUs (AMD EPYC).", "Our DFT code, r²SCAN DFPT permittivity and Born charges with their ground state (17 atoms, 25 k-points): 1.9 min on 4 vCPUs (Intel Xeon).", "Our DFT code, r²SCAN DFPT permittivity and Born charges with their ground state (17 atoms, 81 k-points, 400-point k-mesh for the field's response in a reduced basis): 6.2 min on 16 vCPUs (AMD EPYC).", "Together these used 3.4 vCPU-hours."]}}